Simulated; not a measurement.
{"formula": "Li2PaO3", "space_group": "Cmmm", "property": "refractive index and optical absorption", "method": {"name": "r²SCAN by independent particles, moved to HSE06's gap, without excitons, local fields, phonons or spin–orbit coupling", "program": "dft", "known_error": "We have no test on magnets, and in our tests on 54 other crystals with direct gaps over 1.2 eV, it missed the refractive index measured below the gap by 3% on average."}, "notes": ["Spin–orbit coupling, which is left out, splits a partly filled f shell, and may change the gap and this spectrum markedly.", "The onsets share the error of HSE06's gap. We have no test on such magnets, and in our tests on four magnetic dioxides of actinides HSE06 missed the measured gap by 0.3 eV on average.", "The remaining notes are on the crystal's structure and ground state.", "Few compounds of Pa have been made, so a missing competing phase is likelier than usual.", "A partly filled 5f shell has several states in r²SCAN, and a calculation can end in one that is up to 0.1 eV per atom above the lowest, with another gap and another ranking of the magnetic orders.", "r²SCAN puts the filled 5f levels of protactinium too high and the empty ones too low, so the real gap may be much wider than r²SCAN's, as it was by 1.5 to 2 eV in our tests of three dioxides.", "The ground state's two gaps alone don't show whether spin–orbit coupling has inverted the bands.", "With spin–orbit coupling a gap in r²SCAN is usually too narrow, unless the bands are inverted, so it needn't be nearer the real one than the gap without.", "r²SCAN can choose the wrong magnetic order, or give one to a crystal that really has none."], "caution": "Some of these results are doubtful; see the notes after them.", "structure": {"cell": {"a": 4.52, "b": 9.616, "c": 3.588}, "sites": [["Li", "4i", 0, 0.159, 0], ["Pa", "2c", 0.5, 0, 0.5], ["O", "2d", 0, 0, 0.5], ["O", "4i", 0, 0.355, 0]], "relaxed_in": "r²SCAN", "starting_structure": "a calculated one from the Alexandria database"}, "values": {"refractive_index_at_long_wavelengths": 1.95, "electronic_permittivity": 3.81, "refractive_index_at_589_nm": 2.12, "refractive_index_at_589_nm_by_polarisation": {"along a": 2.16, "along b": 2.12, "along c": 2.1}, "birefringence_at_long_wavelengths": 0.104, "birefringence_at_589_nm": 0.076, "abbe_number": null, "onset_of_direct_absorption_at_1_per_μm_eV": 1.91, "onset_above_band_gap_eV": 0.33, "onset_of_direct_absorption_at_10_per_μm_eV": 2.66, "direct_absorption_at_589_nm_per_μm": 1.6, "efficiency_of_an_ideal_solar_cell_0.5_μm_thick_by_direct_absorption_percent": 23.2}, "ground_state": {"method": "r²SCAN", "program": "dft", "energy_above_hull_meV_per_atom": 45, "magnetic_order": "antiferromagnetic"}, "notes_on_the_results": {"notes": ["Every transition is moved up by 1.14 eV, which makes the least direct gap 1.58 eV, as in HSE06. That is also its band gap.", "The transition across r²SCAN's least direct gap is weak: its Kane energy 2|p|²/m is 0.02 eV, as a mean over polarisations (0.06 along a, 0.00 along b and 0.00 along c). No transition at that point up to 3.0 eV higher has a mean Kane energy of 1 eV.", "Direct absorption that is under 1 per μm, but can still matter in a thick piece, begins at the least direct gap of 1.58 eV.", "Some polarisation reaches 1 per μm at 1.61 eV, and at 2.34 eV all of them do, a spread of 0.73 eV. By axis, it is first reached at 1.61 eV along a, 2.18 eV along b and 2.34 eV along c.", "Up to 9 eV, the mean ε₂, smoothed by 0.1 eV, has peaks of 1.1 at 2.4 eV, 0.38 at 5.4 eV and 6.0 at 8.5 eV.", "Light of 589 nm lies above the direct gap, so the index there is the real part of a complex one, which we haven't tested and which can change fast with the wavelength. The mean index doesn't rise from 656 nm to 486, where it is 2.07 and 2.01, so it has no Abbe number.", "Sunlight (AM1.5G) offers 26.1 mA/cm² above the band gap of 1.58 eV, of which a film 500 nm thick on a mirror, with no reflection at its front, absorbs 19.7. With only the radiative loss of a perfect absorber with that gap, a film's efficiency would be 23.2%. That is as uncertain as the absorption near the edge.", "The shift exceeds the gap that it corrects, so the strength of the absorption near the edge is uncertain. Where that absorption is strong, the index is uncertain too, even at long wavelengths. In a magnet one shift for all transitions is crude, and those within an ion's own shell, which colour many such crystals, are missing. With Pa, spin–orbit coupling could lower the edge by anything from almost nothing to about 1.2 eV, and no value from this spectrum is corrected for that. If p, d or f levels of Pa form a band edge, spin–orbit coupling mixes them, which can brighten a weak or forbidden transition, though not one that parity forbids, and can shrink the spread between polarisations. r²SCAN misplaces the f levels of Pa, so the transitions from or to them are unreliable.", "The order of its spins splits polarisations that the given structure makes alike, so the spread of the onsets is unsure, and the birefringence may owe something to that order.", "The remaining notes are on the crystal's structure and ground state.", "The ground state's moments on protactinium are the spins alone, without the orbital moments that spin–orbit coupling brings. The real moments on protactinium, and their order, may be quite different, or they may vanish."]}, "run_times": {"this_property": ["HSE06 single point with band energies, 2 runs (12 atoms, 48 k-points, bands at 4 k-points, spin-polarised): 2.1 to 2.6 min each on 16 vCPUs (Intel Xeon).", "PBEsol+U single point, 2 runs (12 atoms, 18 k-points, spin-polarised): 11 to 12 s each on 4 vCPUs (Intel Xeon).", "PBEsol+U search for the lowest filling of the orbitals (12 atoms, 18 k-points, spin-polarised, light settings): 10 s on 4 vCPUs (Intel Xeon).", "r²SCAN single point with independent-particle optics, 2 runs (12 atoms, 594 k-points, spin-polarised): 48 s (1 k-point for the optics, 39 empty bands) and 8.9 min (59 empty bands, k·p interpolation between the k-points) on 16 vCPUs (Intel Xeon).", "Together these used 3.9 vCPU-hours."]}}